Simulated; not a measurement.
{"material": "amorphous SiO₂/largely crystalline HfO₂ with an oxide layer of Ga", "family": "dipole layers between amorphous silica and largely crystalline hafnia", "design": {"dopant": "Ga", "codopant": null, "share": 50}, "added_cations_1e14_per_cm2": {"Ga": 7.26}, "method": "Learned potentials made this structure. NEP89 quenched the two films, and PET-MAD relaxed them, and then, with every mass set to 25 u, melted the middle of the stack at 5000 K, held it at 3200 K for 4.5 ps, cooled it to 1400 K in 9 ps and then to 100 K, and relaxed it. r²SCAN at 500 eV (PAW, Γ point, dipole correction) then relaxed it for up to 12 steps, towards 0.12 eV/Å. Atoms tagged 0 stayed where the potentials put them, and those tagged 2 moved as one body. The undoped stacks' and crystalline oxides' values were calculated beforehand in the DFT code, with the same PAW files. A threshold shift is the vacuum step of a blank, which is the same stack with a layer of HfO₂, less this stack's.", "check_against_measurements": "This method missed its check: for six elements, differences between mean shifts were 0.32 V off, where 0.25 was allowed and predicting no change gives 0.44. That supports a large change's direction, and not its size. The other quantities are unchecked. No measured shift was compared for Ga.", "limits": "There is no silicon channel, gate metal or fixed charge, and the layer was put at the interface by hand. The potentials have no explicit long-range electrostatics. PET-MAD's energies favour large dipoles more than r²SCAN's do, so it probably exaggerates differences between layers. The slab's free faces can set its gap. The melt's height is fixed by an assumed volume for each oxide, which the added thickness mostly repeats.", "note": "This is one small glass. Its step scatters from glass to glass by 0.6 to 1.2 V, depending on the layer, so only the mean of many is a prediction. A state's shares are as the DFT code divides it among the atoms, and another division would give other shares.", "zero_of_the_shifts": "The blank only adds HfO₂ to HfO₂, which should shift nothing, yet its vacuum step lies 0.26 ± 0.05 V from that of the stack with no layer, for an unknown cause. So the zero of these shifts is unsure by about that much, and those from the blank were mostly more negative than the measured ones.", "threshold_shift_of_all_cells_V": {"mean": 0.137, "standard_error": 0.067, "cells": 128, "mean_from_the_stack_with_no_layer": 0.402}, "r2SCAN": {"vacuum_step_hafnia_less_silica_eV": -1.777, "slab_gap_eV": 3.994, "highest_filled_state_shares": {"O": 0.95, "Si": 0.0, "Hf": 0.04, "Ga": 0.0}, "lowest_empty_state_shares": {"O": 0.57, "Si": 0.02, "Hf": 0.12, "Ga": 0.29}, "threshold_shift_V": 0.075, "largest_force_left_eV_per_angstrom": 0.097, "dopants": {"Ga": {"effective_coordination_number": 4.01, "oxygen_bond_angstrom": 1.87, "share_of_its_oxygens_on_Si": 0.25, "share_of_its_oxygens_on_Hf": 0.75}}, "Si_O_Si_bridges": 43, "oxygens_on_one_Si": 10, "O_O_bonds": 0}, "structure_from_the_learned_potentials": {"cell_angstrom": [10.5, 10.5, 29.0], "elements": "O O O O O Si Si Si Si O Si Si O O O O O O O O Si Si O O Si Si O O O O Si O O Si Si O O Si O O Si Si Si Si O Si O O O O O O Si Si O O O Si O O O O O Si O O O O O Si O O Hf O Hf Hf Hf Hf O O O O O O O O O O O Hf O O O O O O O O O O O O O O Hf Hf Hf O O O O O Hf Hf Hf O O O O O Hf Hf Hf Hf Hf Hf O Hf O Hf Hf O O O O O Hf Hf O O Hf O O O Ga O O O O O Ga Ga O O Ga Ga Ga O Ga O O O Ga O", "tags": "01101001111001001110010101100011110000111111101110000111000000000011100122111121112121122122212112121221121221212121121212212222112211112122211211111111111111111111", "positions_angstrom": [[1.5, 6.109, 8.788], [0.869, 9.512, 12.159], [8.823, 9.324, 11.765], [9.453, 1.032, 5.461], [9.117, 5.283, 14.421], [4.208, 8.184, 6.466], [9.647, 2.476, 6.256], [8.806, 6.732, 13.786], [10.228, 8.451, 11.733], [3.945, 9.564, 10.95], [7.984, 4.847, 9.664], [3.072, 6.487, 8.655], [7.533, 4.379, 8.157], [2.809, 4.914, 14.509], [8.498, 3.562, 5.843], [2.8, 2.696, 7.78], [2.509, 1.268, 10.206], [9.865, 8.733, 17.803], [1.617, 4.89, 18.006], [9.347, 2.106, 7.819], [7.524, 4.675, 6.571], [3.535, 3.557, 14.95], [7.769, 8.031, 7.9], [6.691, 3.147, 12.383], [6.704, 9.218, 7.93], [0.019, 6.723, 9.121], [7.442, 6.531, 12.975], [3.265, 4.152, 5.696], [8.193, 6.123, 6.186], [9.105, 8.671, 5.66], [5.466, 2.182, 12.859], [10.001, 1.27, 17.923], [9.528, 0.446, 9.876], [7.843, 2.455, 11.507], [9.963, 10.041, 5.972], [0.976, 9.902, 5.453], [5.645, 8.907, 6.745], [2.952, 1.328, 8.645], [6.387, 9.74, 15.528], [4.658, 1.594, 11.612], [6.246, 6.34, 11.929], [4.809, 8.302, 10.353], [8.71, 0.334, 11.254], [6.789, 0.801, 15.04], [9.377, 5.674, 9.576], [2.338, 2.895, 6.224], [7.257, 1.029, 10.85], [3.821, 7.01, 10.04], [5.789, 7.846, 11.54], [3.351, 7.867, 7.819], [0.69, 3.065, 6.091], [9.98, 10.101, 7.595], [4.397, 5.188, 6.334], [4.014, 0.624, 10.534], [5.807, 8.921, 9.251], [6.829, 5.598, 10.558], [5.934, 4.643, 6.131], [2.359, 10.478, 6.068], [3.961, 5.355, 7.902], [3.424, 9.337, 5.646], [2.252, 0.192, 7.7], [2.692, 1.472, 5.474], [4.458, 0.77, 8.908], [8.807, 7.499, 6.793], [10.143, 7.243, 7.656], [4.354, 6.725, 5.719], [0.093, 7.86, 10.264], [2.461, 2.339, 15.063], [8.394, 3.494, 10.44], [9.003, 0.622, 8.376], [7.481, 0.161, 7.946], [9.074, 1.618, 12.243], [3.996, 4.914, 23.118], [5.146, 3.164, 23.543], [8.31, 8.432, 19.521], [5.75, 3.224, 17.581], [0.431, 6.681, 18.186], [2.469, 0.632, 15.95], [10.396, 3.173, 23.547], [9.294, 10.225, 19.926], [4.145, 6.453, 19.502], [6.904, 3.163, 19.897], [2.704, 3.171, 23.494], [9.52, 3.198, 19.646], [5.466, 4.915, 21.729], [6.51, 5.153, 17.951], [2.024, 8.022, 17.643], [5.465, 8.416, 21.726], [10.392, 10.172, 23.542], [5.702, 10.03, 18.146], [7.95, 10.171, 23.492], [7.992, 8.42, 21.535], [5.467, 1.418, 21.724], [7.251, 8.211, 17.731], [2.701, 10.168, 23.489], [1.627, 10.04, 19.762], [4.323, 3.791, 16.348], [2.745, 1.423, 21.534], [4.092, 10.121, 19.542], [2.743, 8.422, 21.53], [2.103, 1.529, 17.783], [5.143, 10.167, 23.539], [5.14, 6.665, 23.542], [3.527, 10.21, 14.068], [2.934, 4.9, 19.512], [1.331, 10.173, 22.016], [3.333, 1.526, 19.413], [7.994, 4.919, 21.537], [10.392, 6.669, 23.543], [10.348, 3.109, 16.134], [7.949, 6.673, 23.492], [9.376, 6.702, 19.521], [6.584, 3.167, 22.017], [8.182, 1.484, 19.382], [1.334, 3.173, 22.018], [7.876, 2.92, 17.702], [6.919, 6.755, 19.928], [7.996, 1.422, 21.536], [6.77, 10.062, 19.908], [7.953, 3.17, 23.494], [0.459, 3.177, 18.244], [3.993, 8.416, 23.115], [9.244, 8.42, 23.12], [8.144, 4.812, 19.292], [6.58, 6.667, 22.018], [9.247, 4.919, 23.121], [2.699, 6.672, 23.485], [3.999, 1.417, 23.118], [1.61, 6.743, 19.881], [8.377, 9.17, 16.372], [6.582, 10.168, 22.017], [0.215, 8.422, 21.73], [9.626, 5.02, 17.715], [4.198, 3.464, 19.122], [7.666, 0.264, 17.687], [6.216, 0.897, 13.553], [9.247, 1.422, 23.121], [3.108, 8.335, 19.342], [0.217, 1.426, 21.731], [2.744, 4.917, 21.532], [1.329, 6.671, 22.014], [4.772, 8.229, 18.032], [5.188, 1.46, 18.388], [0.215, 4.921, 21.728], [10.146, 4.939, 15.813], [4.564, 3.046, 13.813], [4.049, 7.463, 15.39], [2.19, 7.475, 13.729], [4.105, 10.31, 16.628], [8.453, 0.632, 15.23], [5.733, 6.737, 18.496], [4.61, 9.183, 15.193], [1.734, 3.067, 19.889], [9.965, 7.23, 12.759], [2.056, 9.286, 13.445], [2.012, 7.69, 15.708], [0.179, 10.216, 18.724], [0.613, 6.51, 16.098], [8.867, 1.988, 16.46], [1.353, 9.532, 15.336], [8.624, 7.874, 14.955], [4.953, 5.725, 12.681], [3.678, 6.338, 13.807], [6.324, 2.03, 15.912]]}, "structure_after_r2SCAN": {"cell_angstrom": [10.5, 10.5, 29.0], "elements": "O O O O O Si Si Si Si O Si Si O O O O O O O O Si Si O O Si Si O O O O Si O O Si Si O O Si O O Si Si Si Si O Si O O O O O O Si Si O O O Si O O O O O Si O O O O O Si O O Hf O Hf Hf Hf Hf O O O O O O O O O O O Hf O O O O O O O O O O O O O O Hf Hf Hf O O O O O Hf Hf Hf O O O O O Hf Hf Hf Hf Hf Hf O Hf O Hf Hf O O O O O Hf Hf O O Hf O O O Ga O O O O O Ga Ga O O Ga Ga Ga O Ga O O O Ga O", "tags": "01101001111001001110010101100011110000111111101110000111000000000011100122111121112121122122212112121221121221212121121212212222112211112122211211111111111111111111", "positions_angstrom": [[1.5, 6.109, 8.788], [0.92, 9.114, 12.344], [8.901, 9.224, 11.827], [9.453, 1.032, 5.461], [9.267, 4.793, 14.311], [4.208, 8.184, 6.466], [9.647, 2.476, 6.256], [8.843, 6.254, 13.757], [10.207, 8.216, 11.787], [3.978, 9.475, 10.927], [8.021, 4.757, 9.663], [3.072, 6.487, 8.655], [7.533, 4.379, 8.157], [2.958, 4.351, 14.663], [8.498, 3.562, 5.843], [2.8, 2.696, 7.78], [2.537, 1.224, 10.22], [10.042, 8.036, 17.82], [1.809, 4.154, 18.028], [9.347, 2.106, 7.819], [7.524, 4.675, 6.571], [3.691, 3.003, 15.125], [7.769, 8.031, 7.9], [6.798, 2.884, 12.528], [6.704, 9.218, 7.93], [0.009, 6.672, 9.104], [7.388, 6.161, 13.068], [3.265, 4.152, 5.696], [8.193, 6.123, 6.186], [9.105, 8.671, 5.66], [5.626, 1.819, 12.93], [10.199, 0.546, 17.856], [9.556, 0.367, 9.86], [7.928, 2.327, 11.544], [9.963, 10.041, 5.972], [0.976, 9.902, 5.453], [5.645, 8.907, 6.745], [2.952, 1.328, 8.645], [6.536, 9.129, 15.445], [4.737, 1.406, 11.663], [6.239, 6.125, 11.933], [4.867, 8.211, 10.386], [8.8, 0.218, 11.266], [6.918, 0.203, 15.016], [9.421, 5.561, 9.549], [2.338, 2.895, 6.224], [7.334, 0.901, 10.898], [3.85, 6.956, 10.033], [5.788, 7.662, 11.604], [3.351, 7.867, 7.819], [0.69, 3.065, 6.091], [9.98, 10.101, 7.595], [4.397, 5.188, 6.334], [4.03, 0.542, 10.527], [5.864, 8.856, 9.29], [6.868, 5.503, 10.543], [5.934, 4.643, 6.131], [2.359, 10.478, 6.068], [3.961, 5.355, 7.902], [3.424, 9.337, 5.646], [2.252, 0.192, 7.7], [2.692, 1.472, 5.474], [4.458, 0.77, 8.908], [8.807, 7.499, 6.793], [10.143, 7.243, 7.656], [4.354, 6.725, 5.719], [0.042, 7.783, 10.267], [2.663, 1.743, 15.196], [8.38, 3.393, 10.455], [9.003, 0.622, 8.376], [7.481, 0.161, 7.946], [9.197, 1.511, 12.228], [4.238, 4.159, 23.147], [5.388, 2.408, 23.572], [8.524, 7.717, 19.54], [5.937, 2.501, 17.666], [0.627, 5.93, 18.216], [2.665, -0.021, 15.976], [10.638, 2.418, 23.576], [9.523, 9.521, 19.925], [4.355, 5.704, 19.537], [7.13, 2.413, 19.922], [2.946, 2.416, 23.523], [9.754, 2.466, 19.635], [5.708, 4.16, 21.758], [6.721, 4.43, 17.996], [2.196, 7.286, 17.687], [5.707, 7.661, 21.755], [10.634, 9.417, 23.571], [5.876, 9.302, 18.206], [8.193, 9.415, 23.521], [8.235, 7.665, 21.564], [5.709, 0.663, 21.753], [7.433, 7.559, 17.748], [2.943, 9.413, 23.518], [1.826, 9.297, 19.785], [4.45, 3.196, 16.547], [2.987, 0.668, 21.563], [4.296, 9.371, 19.601], [2.985, 7.667, 21.559], [2.29, 0.811, 17.834], [5.385, 9.412, 23.568], [5.383, 5.91, 23.57], [3.643, 9.578, 14.127], [3.142, 4.153, 19.536], [1.573, 9.418, 22.045], [3.535, 0.785, 19.464], [8.236, 4.164, 21.566], [10.634, 5.914, 23.572], [10.483, 2.496, 16.084], [8.191, 5.918, 23.521], [9.589, 5.98, 19.548], [6.827, 2.412, 22.046], [8.409, 0.76, 19.398], [1.577, 2.418, 22.047], [8.072, 2.22, 17.733], [7.134, 6.033, 19.946], [8.238, 0.667, 21.565], [6.992, 9.307, 19.941], [8.195, 2.415, 23.523], [0.681, 2.444, 18.225], [4.236, 7.661, 23.144], [9.486, 7.665, 23.149], [8.365, 4.083, 19.296], [6.823, 5.912, 22.047], [9.489, 4.164, 23.15], [2.942, 5.917, 23.514], [4.241, 0.661, 23.147], [1.825, 5.987, 19.913], [8.56, 8.573, 16.426], [6.824, 9.413, 22.046], [0.458, 7.667, 21.759], [9.784, 4.328, 17.704], [4.426, 2.711, 19.259], [7.81, -0.404, 17.713], [6.371, 0.476, 13.531], [9.49, 0.667, 23.15], [3.306, 7.589, 19.373], [0.459, 0.67, 21.76], [2.987, 4.162, 21.561], [1.572, 5.916, 22.043], [4.956, 7.487, 18.064], [5.353, 0.725, 18.425], [0.457, 4.166, 21.757], [10.222, 4.322, 15.753], [4.767, 2.589, 14.0], [4.147, 6.854, 15.383], [2.213, 6.867, 13.776], [4.268, 9.606, 16.69], [8.582, 0.03, 15.228], [5.934, 6.006, 18.527], [4.769, 8.547, 15.211], [1.931, 2.33, 19.909], [9.864, 6.896, 12.659], [2.131, 8.683, 13.542], [2.125, 7.04, 15.759], [0.401, 9.504, 18.709], [0.747, 5.83, 16.133], [9.048, 1.359, 16.439], [1.473, 8.904, 15.449], [8.776, 7.298, 15.008], [4.937, 5.399, 12.553], [3.73, 5.756, 13.826], [6.444, 1.377, 15.968]]}, "run_times": ["melt and quench of 2 cells with the learned potential PET-MAD, 64 runs (164 atoms): 2,658 to 6,344 s each on 4 vCPUs (AMD EPYC, Intel Xeon).", "r²SCAN relaxation, 128 runs (164 atoms): 89 to 1,094 s each on 16 vCPUs (AMD EPYC, Intel Xeon).", "HSE06 single point, 4 runs (164 atoms): 358 to 728 s each on 16 vCPUs (AMD EPYC, Intel Xeon)."]}